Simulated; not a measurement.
{"material": "amorphous Sn₇₈Ga₁₃Zn₉ oxide", "family": "amorphous oxide semiconductors", "design": {"base": "Sn", "second": "Zn", "second_percent": 9, "third": "Ga", "third_percent": 13, "fourth": null, "fourth_percent": 0}, "nominal_atomic_percent": {"Ga": 4.57, "O": 64.85, "Sn": 27.42, "Zn": 3.16}, "method": "One cell of this glass, which learned potentials quenched from the melt and DFT then relaxed. One cell's values scatter about the glass's. Springs kept the hot anions from pairing. So fast a quench leaves more disorder than a real glass has, and the composition may really crystallise or unmix. VASP then calculated the cells in r²SCAN+rVV10 at one k-point, without spin. A cell counts as relaxed if no force is over 0.15 eV/Å. A learned potential proposes how the ions follow a strain or a field, and directions in which it slides are pinned. That can leave one cell's modulus a fifth too high. The moduli are Voigt's averages, an upper bound. Neighbours are counted within 1.32 times the cation's usual distance to its three nearest anions, and their means are over the cations. The mean bond length averages each kind of bond's median. The formation energy is from the elements' crystals and molecules, whose runs had their own cutoff and k-meshes, with no correction. The electrons' responses are plain r²SCAN's. ε∞ is from our DFT code, by perturbation theory on a 3×3×3 mesh, with the cells as VASP had relaxed them. The ions' part of κ is VASP's, with Born charges from a finite field at one k-point. The spectrum is VASP's, of independent electrons on a 3×3×3 mesh, with the empty bands raised by HSE06's shift. Tauc's line is fitted where α is 30,000 to 200,000 per cm, and no gap is given where it ends well below the cells' lowest transitions. The index is at 633 nm, from our DFT code's ε∞, with that spectrum's dispersion.", "check_against_measurements": {"summary": "Against measurements on dense films and bulk glasses of oxides and oxynitrides, this method's mean error, and its root-mean-square error in a change, were: density 1% low and 5% (45 cases); Young's modulus 18% low and 21% (29 cases); index 1% high and 3% (34 cases); dielectric constant κ 3% low and 37% (76 cases); Tauc gap 13% low and 23% (31 cases, and 1 with no value). Over amorphous materials of all sorts, they were 1% high and 2% for 50 bond lengths, and 1% high and 13% for 53 coordination numbers. No formation energy or thermal conductivity was compared. Those cases had ε∞ from VASP's finite field at one k-point, so the index and κ with our DFT code's ε∞ haven't been compared with measurements.", "properties": {"density": {"bar": "met", "least_change_taken_as_resolved": "12%"}, "Young's modulus": {"bar": "missed, with an error in a change of 21% (23% among films), against a bar of 11% and 64% for predicting no change", "least_change_taken_as_resolved": "26%"}, "refractive index": {"bar": "missed, with an error in a change of 4.1% among films, against a bar of 3.5% and 19% for predicting no change", "least_change_taken_as_resolved": "7%"}, "dielectric constant κ": {"bar": "missed, with an error in a change of 37% (45% among films), against a bar of 15% and 90% for predicting no change", "least_change_taken_as_resolved": "57%"}, "mean bond length": {"bar": "missed, with an error in a change of 2.7% among films, against a bar of 2% and 22% for predicting no change", "least_change_taken_as_resolved": "4%"}, "mean coordination number": {"bar": "missed, with an error in a change of 13% (15% among films), against a bar of 10% and 69% for predicting no change", "least_change_taken_as_resolved": "17%"}}}, "atoms_in_the_cell": {"Ga": 4, "O": 63, "Sn": 27, "Zn": 3}, "density_g_per_cm3": 6.342, "youngs_modulus_gpa": 124.099, "mean_coordination": 5.647, "mean_bond_length_angstrom": 2.045, "formation_energy_ev_per_atom": -1.751, "static_dielectric_constant": 13.939, "refractive_index": 2.109, "bulk_modulus_gpa": 102.855, "shear_modulus_gpa": 47.771, "electronic_dielectric_constant": 4.231, "hse06_gap_between_levels_at_gamma_ev": 2.364, "failures": [], "structure_from_the_learned_potential": {"cubic_cell_side_angstrom": 10.723, "positions_angstrom": {"Ga": [[2.345, 4.652, 7.225], [1.727, 0.093, 1.184], [7.209, 2.918, 0.799], [10.623, 4.506, 6.179]], "O": [[1.558, 9.047, 4.146], [2.161, 3.901, 2.884], [5.489, 1.087, 2.908], [7.769, 2.298, 2.47], [10.21, 10.553, 5.004], [6.566, 9.827, 1.628], [1.559, 3.578, 10.499], [7.202, 7.365, 9.238], [5.199, 4.745, 3.337], [0.054, 2.163, 8.795], [7.936, 5.687, 6.553], [9.774, 8.015, 3.799], [8.188, 10.285, 9.941], [4.648, 6.414, 9.164], [7.253, 9.581, 4.693], [7.992, 5.071, 3.666], [8.017, 1.218, 4.826], [6.916, 10.196, 7.34], [4.866, 1.24, 8.353], [6.926, 7.413, 3.418], [9.276, 3.32, 6.109], [0.287, 0.962, 0.285], [4.089, 9.005, 7.157], [1.601, 4.185, 5.513], [5.917, 3.871, 8.288], [4.351, 9.626, 4.241], [3.907, 2.846, 4.887], [5.857, 7.197, 0.802], [2.968, 8.646, 9.44], [10.277, 6.87, 8.976], [5.44, 9.887, 9.973], [8.576, 4.789, 8.918], [1.096, 8.505, 6.706], [1.71, 6.842, 10.467], [4.103, 4.984, 6.321], [8.713, 8.209, 6.408], [2.45, 6.472, 7.583], [0.75, 0.92, 2.727], [10.085, 3.04, 3.472], [9.044, 2.79, 0.251], [2.852, 6.675, 4.316], [3.715, 8.948, 1.389], [2.035, 1.042, 5.117], [4.995, 0.796, 5.852], [0.545, 4.577, 7.923], [10.051, 10.666, 7.423], [0.224, 9.205, 9.707], [8.823, 7.79, 1.021], [6.123, 1.585, 0.145], [3.195, 0.68, 2.197], [0.91, 6.631, 2.325], [9.04, 10.717, 2.267], [3.095, 3.117, 7.922], [10.502, 5.269, 0.549], [8.082, 1.875, 8.357], [6.724, 4.656, 0.713], [3.6, 5.745, 1.23], [5.849, 7.48, 6.051], [10.263, 6.082, 5.344], [0.802, 9.204, 1.529], [2.999, 0.645, 10.395], [2.062, 0.373, 7.947], [6.625, 3.266, 5.803]], "Sn": [[9.866, 1.854, 1.854], [10.013, 0.259, 9.377], [1.282, 7.836, 8.574], [4.852, 2.757, 6.759], [1.103, 10.396, 6.22], [7.262, 0.239, 3.199], [3.78, 10.269, 8.689], [2.026, 2.063, 9.24], [8.607, 6.91, 7.969], [10.582, 9.783, 3.207], [10.689, 7.503, 0.587], [0.864, 7.133, 4.302], [8.541, 10.337, 6.136], [8.253, 6.891, 4.802], [5.561, 9.493, 5.851], [6.683, 0.681, 9.061], [6.423, 5.856, 2.34], [3.485, 4.723, 4.245], [7.251, 8.581, 0.16], [3.867, 0.909, 4.174], [4.845, 0.086, 1.142], [7.732, 3.684, 7.446], [1.739, 5.051, 1.265], [3.827, 7.358, 0.101], [8.179, 3.191, 4.35], [10.292, 4.031, 9.703], [4.407, 6.862, 7.225]], "Zn": [[3.298, 8.4, 3.238], [1.184, 2.551, 4.074], [6.217, 5.418, 9.7]]}}, "structure_relaxed_by_dft": {"cubic_cell_side_angstrom": 10.707, "positions_angstrom": {"Ga": [[2.347, 4.648, 7.216], [1.734, 0.075, 1.182], [7.196, 2.914, 0.797], [10.606, 4.497, 6.172]], "O": [[1.559, 9.034, 4.134], [2.166, 3.888, 2.871], [5.484, 1.097, 2.91], [7.757, 2.297, 2.469], [10.191, 10.532, 4.994], [6.554, 9.815, 1.629], [1.578, 3.574, 10.486], [7.185, 7.373, 9.215], [5.204, 4.739, 3.345], [0.054, 2.164, 8.771], [7.919, 5.678, 6.543], [9.749, 7.993, 3.779], [8.177, 10.28, 9.934], [4.648, 6.404, 9.15], [7.246, 9.564, 4.68], [7.985, 5.075, 3.653], [8.0, 1.22, 4.828], [6.904, 10.174, 7.337], [4.859, 1.235, 8.34], [6.893, 7.415, 3.419], [9.261, 3.304, 6.103], [0.302, 0.966, 0.28], [4.075, 8.989, 7.137], [1.604, 4.19, 5.494], [5.904, 3.855, 8.277], [4.347, 9.608, 4.232], [3.899, 2.838, 4.878], [5.843, 7.197, 0.805], [2.964, 8.63, 9.425], [10.259, 6.851, 8.973], [5.436, 9.857, 9.955], [8.549, 4.782, 8.916], [1.084, 8.482, 6.686], [1.709, 6.819, 10.451], [4.11, 4.974, 6.308], [8.7, 8.207, 6.4], [2.448, 6.471, 7.569], [0.748, 0.91, 2.73], [10.072, 3.05, 3.467], [9.031, 2.772, 0.24], [2.859, 6.668, 4.316], [3.703, 8.947, 1.377], [2.036, 1.037, 5.121], [4.997, 0.794, 5.845], [0.544, 4.579, 7.921], [10.037, 10.651, 7.413], [0.218, 9.196, 9.684], [8.803, 7.773, 1.013], [6.101, 1.577, 0.146], [3.193, 0.691, 2.197], [0.907, 6.609, 2.335], [9.024, 0.002, 2.259], [3.089, 3.102, 7.908], [10.478, 5.246, 0.562], [8.063, 1.874, 8.332], [6.709, 4.654, 0.711], [3.604, 5.742, 1.24], [5.861, 7.467, 6.053], [10.243, 6.08, 5.346], [0.792, 9.178, 1.516], [3.009, 0.644, 10.381], [2.055, 0.366, 7.939], [6.605, 3.27, 5.784]], "Sn": [[9.86, 1.854, 1.854], [9.999, 0.265, 9.366], [1.274, 7.825, 8.562], [4.844, 2.747, 6.749], [1.095, 10.376, 6.212], [7.248, 0.239, 3.195], [3.778, 10.25, 8.674], [2.022, 2.055, 9.232], [8.595, 6.907, 7.955], [10.558, 9.759, 3.197], [10.671, 7.48, 0.591], [0.865, 7.122, 4.306], [8.525, 10.33, 6.129], [8.233, 6.891, 4.793], [5.554, 9.476, 5.84], [6.672, 0.68, 9.047], [6.412, 5.857, 2.334], [3.48, 4.714, 4.239], [7.233, 8.576, 0.157], [3.862, 0.907, 4.167], [4.837, 0.089, 1.139], [7.718, 3.685, 7.429], [1.743, 5.042, 1.261], [3.825, 7.348, 0.098], [8.16, 3.193, 4.343], [10.276, 4.028, 9.688], [4.406, 6.85, 7.21]], "Zn": [[3.307, 8.371, 3.228], [1.186, 2.546, 4.068], [6.217, 5.396, 9.677]]}}, "run_times": ["r²SCAN response to a field in our DFT code, 4 runs (97 to 102 atoms): 26 to 32 s each on one H100."]}